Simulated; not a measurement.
{"formula": "Mg5Pd6Ga", "space_group": "Immm", "property": "plasma frequency and Fermi velocity", "method": {"name": "r²SCAN", "program": "The DFT code and BoltzTraP2 26.3.1", "known_error": "In our tests on 28 metals, its plasma frequencies missed the measured ones by 13% in the median and were mostly too high, most of all in the magnets Fe and FeSn, at 1.7 and 2.6 times the measured."}, "notes": ["BoltzTraP2 interpolated the bands from 3306 irreducible k-points. The sums over the Fermi surface are at 300 K, without spin–orbit coupling. The plasma frequency is Drude's, unscreened. All electrons are taken to have one mean free path λ, which isn't calculated. Correlations that make electrons heavier are left out."], "structure": {"cell": {"a": 4.451, "b": 6.245, "c": 13.332}, "sites": [["Mg", "2a", 0, 0, 0], ["Mg", "4i", 0, 0, 0.3292], ["Mg", "4j", 0.5, 0, 0.1656], ["Pd", "4h", 0, 0.2385, 0.5], ["Pd", "8l", 0, 0.2564, 0.1622], ["Ga", "2d", 0.5, 0, 0.5]], "relaxed_in": "r²SCAN", "starting_structure": "a calculated one from the Alexandria database"}, "values": {"plasma_frequency_eV": 6.5, "rms_fermi_velocity_1e5_m_per_s": 8.18, "resistivity_times_mean_free_path_1e-16_ohm_m2": 9.94, "lowest_plasma_frequency_eV": 6.03, "highest_plasma_frequency_eV": 6.98, "resistivity_times_mean_free_path_along_best_axis_1e-16_ohm_m2": 8.95, "resistivity_times_mean_free_path_along_worst_axis_1e-16_ohm_m2": 10.9}, "ground_state": {"method": "r²SCAN", "program": "dft", "energy_above_hull_meV_per_atom": 0, "magnetic_order": "none"}, "notes_on_the_results": {"notes": ["The plasma frequency is 6.98 eV along a, 6.47 along c and 6.03 along b, with a root mean square of 6.50. On their own k-mesh, these sums have 0.37 states per eV and atom at the Fermi level.", "The resistivity times λ is 8.95 × 10⁻¹⁶ Ω m² along a, 10.2 along c and 10.9 along b, with a harmonic mean of 9.94."]}, "run_times": {"this_property": ["r²SCAN single point with band energies, 13 runs (12 atoms, 243 k-points): from 11 s (bands at 192 k-points) to 53 s (bands at 320 k-points) on 16 vCPUs (AMD EPYC), summing to 5.2 min.", "BoltzTraP2, band interpolation and Boltzmann transport, 4 runs (12 atoms, 7 bands): from 10 s (192 irreducible k-points) to 21 s (1,268 irreducible k-points) on 4 vCPUs (AMD EPYC), summing to 58 s.", "BoltzTraP2, band interpolation and Boltzmann transport (12 atoms, 7 bands, 3,306 irreducible k-points): 84 s on 32 vCPUs (AMD EPYC).", "Together these used 2.2 vCPU-hours."]}}